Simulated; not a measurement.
{"formula": "SrPdIn", "space_group": "C2/m", "property": "plasma frequency and Fermi velocity", "method": {"name": "r²SCAN", "program": "The DFT code and BoltzTraP2 26.3.1", "known_error": "In our tests on 28 metals, its plasma frequencies missed the measured ones by 13% in the median and were mostly too high, most of all in the magnets Fe and FeSn, at 1.7 and 2.6 times the measured."}, "notes": ["BoltzTraP2 interpolated the bands from 2659 irreducible k-points. The sums over the Fermi surface are at 300 K, without spin–orbit coupling. The plasma frequency is Drude's, unscreened. All electrons are taken to have one mean free path λ, which isn't calculated. Correlations that make electrons heavier are left out."], "caution": "The crystal's structure or ground state is in some doubt; see the notes after the results.", "values": {"plasma_frequency_eV": 4.07, "rms_fermi_velocity_1e5_m_per_s": 6.07, "resistivity_times_mean_free_path_1e-16_ohm_m2": 19.9, "lowest_plasma_frequency_eV": 2.55, "highest_plasma_frequency_eV": 5.23, "resistivity_times_mean_free_path_along_best_axis_1e-16_ohm_m2": 12.4, "resistivity_times_mean_free_path_along_worst_axis_1e-16_ohm_m2": 46.7}, "structure": {"cell": {"a": 12.423, "b": 4.572, "c": 5.705, "beta": 99.82}, "sites": [["Sr", "4i", 0.1222, 0, 0.3175], ["Pd", "4i", 0.2087, 0, 0.8649], ["In", "4i", 0.4079, 0, 0.1895]], "relaxed_in": "r²SCAN", "starting_structure": "a calculated one from the Alexandria database"}, "ground_state": {"method": "r²SCAN", "program": "dft", "energy_above_hull_meV_per_atom": 26, "magnetic_order": "none"}, "notes_on_the_results": {"notes": ["The plasma frequency is 5.23 eV along b, 3.98 at 9° from the normal to the bc plane and 2.55 at 9° from c, with a root mean square of 4.07. On their own k-mesh, these sums have 0.46 states per eV and atom at the Fermi level.", "The resistivity times λ is 12.4 × 10⁻¹⁶ Ω m² along b, 20.8 at 11° from the normal to the bc plane and 46.7 at 11° from c, with a harmonic mean of 19.9.", "The remaining notes are on the crystal's structure and ground state.", "The crystal lies 26 meV per atom above another structure of this formula, one from the Materials Project in space group Pnma."]}, "run_times": {"this_property": ["r²SCAN single point with band energies (6 atoms, 288 k-points, bands at 139 k-points): 39 s on 4 vCPUs (Intel Xeon).", "r²SCAN single point with band energies, 7 runs (6 atoms, 288 k-points): from 9 s (bands at 384 k-points) to 36 s (bands at 1,330 k-points) on 16 vCPUs, summing to 2.3 min.", "BoltzTraP2, band interpolation and Boltzmann transport, 4 runs (6 atoms, 4 bands): from 4 s (139 irreducible k-points) to 38 s (2,659 irreducible k-points) on 4 vCPUs (AMD EPYC), summing to 54 s.", "Together these used 43 vCPU-minutes."]}}